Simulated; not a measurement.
{"formula": "PdV2S5", "space_group": "C2/m", "property": "band gap", "method": {"name": "HSE06, without phonons or spin–orbit coupling", "program": "dft", "known_error": "In our tests HSE06 left no gap in two magnets that are measured to have one of about 1 eV or more."}, "notes": ["The calculation keeps the crystal's symmetry, so it could miss a gap that needs orbitals or charges to order, or atoms to pair.", "The remaining notes are on the crystal's structure and ground state.", "Without a U, r²SCAN can turn an insulating sulfide or selenide with moments into a metal, as r²SCAN did GaV₄S₈ in our tests, though most such metals had no gap in HSE06 either.", "r²SCAN can give a metal moments that are too large, or that the real one lacks, and can choose the wrong order."], "caution": "The crystal's structure or ground state is in some doubt; see the notes after the results.", "structure": {"cell": {"a": 12.271, "b": 3.138, "c": 15.633, "beta": 110.76}, "sites": [["Pd", "2a", 0, 0, 0], ["Pd", "2c", 0, 0, 0.5], ["V", "4i", 0.1418, 0, 0.3761], ["V", "4i", 0.4334, 0, 0.8166], ["S", "4i", 0.0802, 0, 0.8855], ["S", "4i", 0.1686, 0, 0.1292], ["S", "4i", 0.2636, 0, 0.6862], ["S", "4i", 0.3508, 0, 0.5001], ["S", "4i", 0.5064, 0, 0.6961]], "relaxed_in": "r²SCAN", "starting_structure": "a guess, made by putting other elements into another crystal's structure, and relaxing or resizing it with learned potentials"}, "values": {"band_gap_eV": 0.0, "sizes_of_the_largest_moments_within_atomic_spheres_μB": {"V": 0.82}}, "ground_state": {"method": "r²SCAN", "program": "dft", "energy_above_hull_meV_per_atom": 74, "band_gap_eV": 0.0, "magnetic_order": "antiferromagnetic", "kind_of_order_is_decided_in_this_method": false}, "notes_on_the_results": {"notes": ["The valence and conduction bands overlap, by at least 0.41 eV.", "The remaining notes are on the crystal's structure and ground state.", "The magnetic order is undecided, since the lowest states are too close to rank with confidence."]}, "run_times": {"this_property": ["HSE06 single point with band energies, 2 runs (32 atoms, 27 k-points, bands at 12 k-points, spin-polarised): 2.8 to 4.5 min each on 32 vCPUs (AMD EPYC).", "PBEsol+U single point, 5 runs (32 atoms, 12 k-points, spin-polarised): 28 to 94 s each on 4 vCPUs (AMD EPYC), summing to 6.4 min.", "PBEsol+U single point (32 atoms, 12 k-points, spin-polarised): 2.1 min on 16 vCPUs (AMD EPYC).", "PBEsol+U search for the lowest filling of the orbitals (32 atoms, 12 k-points, spin-polarised, light settings): 12 min on 16 vCPUs (AMD EPYC).", "Together these used 8.0 vCPU-hours."]}}